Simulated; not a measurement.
{"title": "Selective deposition: the packing of a layer of iPrOH [isopropanol] on bare Cu(111)", "series": [{"series": "Selective deposition: a layer of iPrOH [isopropanol] on each surface", "what_changes": "the surface"}, {"series": "Selective deposition: a layer of each inhibitor on bare Cu(111)", "what_changes": "the inhibitor"}], "layer": "a layer of C₃H₇O from iPrOH, held by O–Cu bonds", "equation": "iPrOH → C₃H₇O* + ½ H₂", "notation": "A star marks what is bound to the surface.", "method": {"slab": "The slab was cut from the bulk crystal, with 4 atomic layers. The lowest 2 are held at the bulk's places. Its pattern was then repeated in a wider cell. For this record DFT relaxed all but the 54 held atoms of the slab's 108 (Cu₁₀₈), in a periodic cell of 13.08 by 13.08 Å at 120° (1.48 nm²) that is 25 Å high.", "dft": "Plane-wave PAW DFT, with a cutoff of 540 eV (around which the plane waves fade out), a 2×2 mesh of k-points shifted from Γ by 0.5 and 0.5 of a step, Gaussian smearing of 0.2 eV and a dipole correction. Each gas is one molecule in a box, at the same cutoff. Structures were converged on r²SCAN+rVV10's own forces, nearly always to 0.04 eV/Å, and to 0.1 unless a doubt says otherwise, by our optimiser, in which a learned potential only chooses the next point. Each energy is then a single point with a search for lower electronic states, magnetic ones included. The values in optB88-vdW, rev-vdW-DF2 and RPBE are such single points on r²SCAN+rVV10's structures, and not those methods' own minima or saddles. RPBE has no dispersion term, so can put a state that dispersion binds, as it does a large adsorbed molecule, far too high.", "form": "Its form is the product of a first reaction on the clean face: scission of its O–H bond. The hydrogen that it leaves on the face is taken to go as H₂, with no barrier calculated. The fragment may well go on to lose more, which this layer leaves out.", "search": "Molecules were added one at a time, from 597 starts in all, which the potential PET-MAD (PET-MAD-S 1.6, learned from r²SCAN without spin), with D3(BJ) added, relaxed and ranked. The molecules could change their sites, and evenly spaced starts were tried too. The best were also annealed from 450 K with a second learned potential. At each listed coverage DFT took a few steps from the best few of each search, and relaxed the lowest. A lower packing may exist."}, "known_errors": ["This method's transition states missed our check against measurements: r²SCAN+rVV10 put 18 of 19, mostly of small molecules on silicon and metals, lower against the gas than experiments do, and was off by 0.38 eV on average (76% of their mean size, or 3.7 decades in a rate at 250 °C), and rev-vdW-DF2 by 0.30 eV (59%). A second check judged r²SCAN+rVV10's mean errors by pass marks that we fixed beforehand. Its measurements are mostly of small molecules, and its desorptions mostly of weakly bound ones, near 200 K. The 55 free-energy barriers to desorption from metals were 22% off, mostly too high, which passes, but is no better than guessing one value for all (rev-vdW-DF2 was 30% off, mostly too low, and misses). Without Au and Ag r²SCAN+rVV10's error is 32%, which would miss. The 31 on bare oxides and graphite were 18% off, which passes (rev-vdW-DF2 was 29% off, and misses). The 20 prefactors of desorption were 1.5 decades off, mostly too high, which only just passes, but is no better than guessing one value for all. The 16 free-energy barriers to a first reaction on metals were 26% off, mostly too low, which misses (rev-vdW-DF2 was 26% off, mostly too low, and misses). The 14 free-energy barriers to a layer's decomposition on metals were 51% off, mostly too high, which misses, and is no better than guessing one value for all (rev-vdW-DF2 was 50% off, and misses). The worst was four times too high, in a perfect layer that left its fragments no free site, and 3 more layers gave no value. The 10 chances that a precursor reacts at a collision were 4.2 decades off, too high in 8, which misses, and is no better than guessing one value for all (rev-vdW-DF2 was 4.0 decades off, too high in 8, and misses). About half of those references are our estimates from the dose that saturates a face, whereas the calculation is for its best site. The 12 chances that H₂ or CH₄ reacts at a collision with a metal were 1.6 decades off, too high in 12, which passes (rev-vdW-DF2 was 1.0 decades off, too high in 10, and passes). The 43 full layers' densities were 27% off, which misses. On metals the outcome was right for 42 of 43 molecules that react on heating, and 18 of 27 that leave whole, which misses. Another 5 of its slowest cases hadn't ended. No rate was checked for a precursor of Mo, Ru or Hf, on a native oxide, or for any precursor on a layer.", "Of 30 random early layers that were searched again, twice as hard and from another seed, 28 (nine on conductors) were compared in r²SCAN+rVV10, as the other two had since been given another form. The full layer's count changed in 10 (36%), by one molecule in seven and by two in three, so its density is rough. At the same coverage the mean energy of adding moved by 0.05 eV on average (4% of its mean size), either way. The first molecule's moved by over 0.1 eV in five, and by 0.69 eV (32%) at most.", "Every molecule takes one form, that of the first on the clean face, and counts only if it lies about as close to the face as that. Later reactions, such as further bonds to the face or cross-links, are left out, as are the barriers to adding each molecule. The cell holds a whole number of molecules, so the density comes in steps of 0.67 per nm². A real layer has disorder and gaps that so small a cell can't show.", "Energies are electronic ones, extrapolated to no smearing, with no zero-point, thermal or entropy terms and no spin–orbit coupling. They hold for this slab and coverage, and the slab's size wasn't varied for this case.", "These are calculated steps on ideal slabs, and no forecast of whether or where a film grows, even where the methods agree. A rule that we built on such steps called 22 of 50 published cases of selective deposition rightly (44%), where always saying “no selectivity” gets 25."], "coverages": {"about": "An energy of adding is the equation's, for each molecule that was added since the row before, and is negative where that is favourable. Heights are those of each molecule's top atom above the clean face's four highest heavy atoms. The hidden share and the widest opening (a circle's diameter) are of the molecules' van der Waals spheres, seen from straight above. The spacing is the mean distance to the nearest molecule's foot. Charges are Bader's, for each molecule's largest fragment. All but the energies are r²SCAN+rVV10's.", "in_order": [{"molecules": 0, "per_nm2": 0.0, "dipole_e_Å": 0.01, "work_function_eV": 4.95}, {"molecules": 1, "per_nm2": 0.7, "energy_of_adding_eV": {"r²SCAN+rVV10": -0.74, "rev-vdW-DF2": -0.41, "optB88-vdW": -0.53, "RPBE": 0.59}, "bonds_to_the_face": {"O–Cu": {"for_each_molecule": 3.0, "mean_Å": 1.99}}, "heights_Å": [4.3], "spacing_Å": 13.1, "hidden_share": 0.16, "widest_opening_Å": 9.2, "charge_e": -0.58, "dipole_e_Å": 0.39, "work_function_eV": 4.48}, {"molecules": 2, "per_nm2": 1.3, "bonds_to_the_face": {"O–Cu": {"for_each_molecule": 3.0, "mean_Å": 2.0}}, "heights_Å": [4.3, 4.3], "spacing_Å": 6.7, "hidden_share": 0.32, "widest_opening_Å": 7.9, "charge_e": -0.59, "dipole_e_Å": 0.7, "work_function_eV": 4.11}, {"molecules": 3, "per_nm2": 2.0, "bonds_to_the_face": {"O–Cu": {"for_each_molecule": 3.0, "mean_Å": 2.01}}, "heights_Å": [4.2, 4.2, 4.2], "spacing_Å": 4.4, "hidden_share": 0.47, "widest_opening_Å": 5.2, "charge_e": -0.6, "dipole_e_Å": 0.97, "work_function_eV": 3.79}, {"molecules": 4, "per_nm2": 2.7, "bonds_to_the_face": {"O–Cu": {"for_each_molecule": 3.0, "mean_Å": 2.01}}, "heights_Å": [4.3, 4.3, 4.4, 4.4], "spacing_Å": 5.5, "hidden_share": 0.64, "widest_opening_Å": 3.7, "charge_e": -0.61, "dipole_e_Å": 1.16, "work_function_eV": 3.55}, {"molecules": 5, "per_nm2": 3.4, "is": "the full layer", "bonds_to_the_face": {"O–Cu": {"for_each_molecule": 3.0, "mean_Å": 2.02}}, "heights_Å": [4.3, 4.3, 4.3, 4.4, 4.4], "spacing_Å": 4.6, "hidden_share": 0.8, "widest_opening_Å": 2.2, "charge_e": -0.61, "dipole_e_Å": 1.33, "work_function_eV": 3.33}, {"molecules": 6, "per_nm2": 4.0, "is": "one more than the full layer", "bonds_to_the_face": {"O–Cu": {"for_each_molecule": 3.0, "mean_Å": 2.03}}, "heights_Å": [4.2, 4.3, 4.3, 4.4, 4.6, 4.6], "spacing_Å": 4.2, "hidden_share": 0.92, "widest_opening_Å": 1.1, "charge_e": -0.62, "dipole_e_Å": 1.4, "work_function_eV": 3.25}]}, "full_layer": {"criterion": "By our own criterion the layer is full once further molecules would each gain over 0.5 eV less than the first, on average. That is the least limit that we use.", "molecules": 5, "per_nm2": 3.4, "count_by_each_method_among_the_listed_coverages": {"r²SCAN+rVV10": 5, "rev-vdW-DF2": 5, "optB88-vdW": 6, "RPBE": 4}}, "values": [{"quantity": "the energy of adding the first molecule", "eV": {"r²SCAN+rVV10": -0.74, "rev-vdW-DF2": -0.41, "optB88-vdW": -0.53, "RPBE": 0.59}, "agreement": "The slab's 3 methods with dispersion agree on the sign, and span 0.33 eV, or 45% of r²SCAN+rVV10's value. RPBE, without dispersion, has the opposite sign to r²SCAN+rVV10."}, {"quantity": "the mean energy of adding a molecule, up to the full layer", "eV": {"r²SCAN+rVV10": -0.67, "rev-vdW-DF2": -0.36, "optB88-vdW": -0.5, "RPBE": 0.77}, "agreement": "The slab's 3 methods with dispersion agree on the sign, and span 0.31 eV, or 46% of r²SCAN+rVV10's value. RPBE, without dispersion, has the opposite sign to r²SCAN+rVV10."}], "notes": ["On a 3×3 mesh of k-points, r²SCAN+rVV10 moves the first molecule's energy by +0.00 eV (1%).", "On a 3×3 mesh of k-points, r²SCAN+rVV10 moves the full layer's mean energy by -0.01 eV (2%)."], "structure": {"about": "The full layer as r²SCAN+rVV10 relaxed it, in Å, without the hydrogens on carbon. The vacuum lies along +z.", "cell_in_the_plane": [[13.08, 0.0], [-6.54, 11.33]], "molecules": ["C 4.23 10.21 15.32; C 5.70 10.22 14.92; C 6.43 11.48 15.32; O 5.80 10.05 13.50", "C 8.60 2.64 15.32; C 10.06 2.66 14.92; C 10.80 3.91 15.33; O 10.15 2.50 13.50", "C 6.41 6.43 15.32; C 7.88 6.44 14.92; C 8.61 7.70 15.33; O 7.97 6.28 13.50", "C 2.38 6.27 15.36; C 1.52 5.09 14.93; C 2.04 3.76 15.45; O 1.46 5.04 13.50", "C 0.01 10.14 15.44; C -0.86 11.27 14.93; C -2.31 11.13 15.35; O -0.78 11.31 13.50"], "atoms_of_the_face_that_they_are_bonded_to": "Cu -1.39 2.51 12.18; Cu 0.71 3.72 12.18; Cu 2.97 5.01 12.17; Cu 7.19 4.96 12.19; Cu -5.74 10.07 12.19; Cu 5.04 1.31 12.18; Cu 9.42 3.79 12.13; Cu -1.49 9.99 12.17; Cu 7.29 -0.03 12.18; Cu 9.40 1.18 12.18; Cu -3.56 6.30 12.19; Cu 11.61 0.00 12.12; Cu 0.68 6.34 12.18; Cu 5.02 8.73 12.19; Cu 7.25 7.56 12.13"}, "run_times": ["search for a layer's packing with the learned potential PET-MAD and D3(BJ), 8 runs (119 to 196 atoms): 313 to 1,090 s each on 32 vCPUs (AMD EPYC, Intel Xeon).", "r²SCAN+rVV10 relaxation, with the learned potential PET-MAD choosing the steps, 3 runs (108 to 152 atoms): 171 to 195 s each on 16 vCPUs (AMD EPYC, Intel Xeon).", "r²SCAN+rVV10 single point, with a search for lower electronic states, 10 runs (108 to 185 atoms): 1,011 to 2,950 s each on 16 vCPUs (AMD EPYC, Intel Xeon).", "anneals by molecular dynamics, and relaxations with a learned potential, and not DFT, 7 runs (119 to 185 atoms): 137 to 209 s each on one shared H100.", "r²SCAN+rVV10 start of a relaxation, with the learned potential PET-MAD choosing the steps, 35 runs (119 to 185 atoms): 146 to 1,472 s each on 16 vCPUs (AMD EPYC, Intel Xeon).", "r²SCAN+rVV10 relaxation of a molecule in the DFT code, with the learned potential PET-MAD choosing the steps, 2 runs (2 to 12 atoms): 11 to 32 s each on 8 vCPUs (AMD EPYC).", "r²SCAN+rVV10 single point of a molecule in the DFT code, with a search for lower electronic states, 2 runs (2 to 12 atoms): 20 to 36 s each on 8 vCPUs (AMD EPYC).", "search for a layer's weakest molecule with the learned potential PET-MAD and D3(BJ) (163 atoms): 36 s on 16 vCPUs (AMD EPYC).", "rev-vdW-DF2 single point, with a search for lower electronic states, 7 runs (108 to 174 atoms): 419 to 2,177 s each on 16 vCPUs (AMD EPYC, Intel Xeon).", "optB88-vdW single point, with a search for lower electronic states, 7 runs (108 to 174 atoms): 588 to 1,884 s each on 16 vCPUs (AMD EPYC, Intel Xeon).", "RPBE single point, with a search for lower electronic states, 7 runs (108 to 174 atoms): 511 to 2,392 s each on 16 vCPUs (AMD EPYC, Intel Xeon).", "rev-vdW-DF2 single point of a molecule in the DFT code, with a search for lower electronic states, 2 runs (2 to 12 atoms): 18 to 23 s each on 8 vCPUs (AMD EPYC).", "optB88-vdW single point of a molecule in the DFT code, with a search for lower electronic states, 2 runs (2 to 12 atoms): 16 to 24 s each on 8 vCPUs (AMD EPYC).", "RPBE single point of a molecule in the DFT code, with a search for lower electronic states, 2 runs (2 to 12 atoms): 9 to 19 s each on 8 vCPUs (AMD EPYC).", "r²SCAN+rVV10 single point, with a search for lower electronic states, 3 runs (108 to 163 atoms): 811 to 2,060 s each on 32 vCPUs (AMD EPYC, Intel Xeon)."]}